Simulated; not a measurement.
{"formula": "SrBiBS4", "space_group": "C2/m", "property": "electric field gradients and quadrupole couplings", "method": {"name": "r²SCAN+rVV10", "program": "dft", "known_error": "In our tests on 74 crystals, 83 quadrupole couplings of various elements lay typically 10% from the measured ones, and within 25% four times in five, though small ones can be far off."}, "notes": ["The gradients are for atoms at rest. Vzz is the tensor's principal value of largest size. A coupling is the size of eQVzz/h, for the isotope's tabulated quadrupole moment Q (Stone, IAEA, INDC(NDS)-0833, 2021, and for Bi arXiv:2503.19488). A site's number counts its element's sites in the structure's order. The gradients are calculated with harder PAW data than usual, which can change the gradients at elements other than Bi by about a tenth.", "Spin–orbit coupling is left out, which can move the gradients at and beside Bi. In our tests it moved some heavy elements' by next to nothing, and Bi's in Bi₂Se₃ by over half.", "The remaining notes are on the crystal's structure and ground state.", "Without spin–orbit coupling, the gap in r²SCAN+rVV10 of a compound of Pb, Bi or Po can be far wider than the real one, as it is in PbTe and Bi₂Te₃.", "With spin–orbit coupling a gap in r²SCAN+rVV10 is usually too narrow, so it needn't be nearer the real one than the gap without."], "caution": "Some of these results are doubtful; see the notes after them.", "structure": {"cell": {"a": 14.269, "b": 6.168, "c": 7.489, "beta": 102.11}, "sites": [["Sr", "4i", 0.1836, 0, 0.1862], ["Bi", "4i", 0.4605, 0, 0.2421], ["B", "4i", 0.1058, 0, 0.6533], ["S", "4i", 0.0343, 0, 0.8241], ["S", "4i", 0.3383, 0, 0.9432], ["S", "8j", 0.1411, 0.2518, 0.5661]], "relaxed_in": "r²SCAN+rVV10", "starting_structure": "a calculated one, made by putting other elements into a structure from the Materials Project or the Crystallography Open Database and relaxing it with the learned potential PET-OMat"}, "values": {"sites": {"Sr": {"Vzz_1e21_V_per_m2": -1.6, "asymmetry": 0.83, "isotope": "87Sr", "quadrupole_coupling_size_MHz": 11.8, "highest_NQR_line_MHz": 1.86}, "Bi": {"Vzz_1e21_V_per_m2": -46.8, "asymmetry": 0.53, "Vzz_axis": "at 13° to its shortest bond (to S)", "isotope": "209Bi", "quadrupole_coupling_size_MHz": 478, "highest_NQR_line_MHz": 77.8}, "B": {"Vzz_1e21_V_per_m2": 2.9, "asymmetry": 0.0, "isotope": "11B", "quadrupole_coupling_size_MHz": 2.84, "highest_NQR_line_MHz": 1.42}, "S1": {"Vzz_1e21_V_per_m2": 5.52, "asymmetry": 0.39, "isotope": "33S", "quadrupole_coupling_size_MHz": 9.26, "highest_NQR_line_MHz": 4.75}, "S2": {"Vzz_1e21_V_per_m2": 11.2, "asymmetry": 0.31, "isotope": "33S", "quadrupole_coupling_size_MHz": 18.7, "highest_NQR_line_MHz": 9.51}, "S3": {"Vzz_1e21_V_per_m2": 5.57, "asymmetry": 0.78, "isotope": "33S", "quadrupole_coupling_size_MHz": 9.34, "highest_NQR_line_MHz": 5.12}}}, "ground_state": {"method": "r²SCAN+rVV10", "program": "dft", "energy_above_hull_meV_per_atom": 19, "magnetic_order": "none"}, "notes_on_the_results": {"notes": ["By Löwdin's projections, Bi's p orbital along the axis of Vzz holds 0.80 electrons, and the two across it 0.70 each on average. These counts move charge from anions to cations, so they compare only between sites with like neighbours, and to about 0.03 electron. In our tests an imbalance of under 0.2 electron followed the gradient poorly.", "Where the asymmetry is near 1, Vzz's sign and axis say little."]}, "run_times": {"this_property": ["r²SCAN+rVV10 single point with electric field gradients (14 atoms, 120 k-points, 800 eV cutoff): 18 s on 16 vCPUs (AMD EPYC).", "r²SCAN+rVV10 single point (14 atoms, 120 k-points): 19 s on 16 vCPUs (Intel Xeon).", "Together these used 9.9 vCPU-minutes."]}}